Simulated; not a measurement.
{"formula": "In3PaF8", "space_group": "Pm-3m", "property": "electric field gradients and quadrupole couplings", "method": {"name": "r²SCAN", "program": "dft", "known_error": "In our tests on 74 crystals, 83 quadrupole couplings of various elements lay typically 10% from the measured ones, and within 25% four times in five, though small ones can be far off."}, "notes": ["The gradients are for atoms at rest. Vzz is the tensor's principal value of largest size. A coupling is the size of eQVzz/h, for the isotope's tabulated quadrupole moment Q (Stone, IAEA, INDC(NDS)-0833, 2021).", "Spin–orbit coupling is left out, which can move the gradients at and beside In and Pa. In our tests it moved some heavy elements' by next to nothing, and Bi's in Bi₂Se₃ by over half.", "The remaining notes are on the crystal's structure and ground state.", "Few compounds of Pa have been made, so a missing competing phase is likelier than usual.", "Where empty 5f levels set the gap, that in r²SCAN can be far narrower than a hybrid functional's, and we haven't tested it against measurement.", "With spin–orbit coupling a gap in r²SCAN is usually too narrow, so it needn't be nearer the real one than the gap without."], "structure": {"cell": {"a": 6.091}, "sites": [["In", "3c", 0, 0.5, 0.5], ["Pa", "1a", 0, 0, 0], ["F", "8g", 0.2105, 0.2105, 0.2105]], "relaxed_in": "r²SCAN", "starting_structure": "a calculated one from the Alexandria database"}, "values": {"sites": {"In": {"Vzz_1e21_V_per_m2": 2.1, "asymmetry": 0.0, "Vzz_axis": "along ⟨100⟩", "isotope": "115In", "quadrupole_coupling_size_MHz": 39.2, "highest_NQR_line_MHz": 6.54}, "Pa": {"Vzz_1e21_V_per_m2": 0.0}, "F": {"Vzz_1e21_V_per_m2": 4.31, "asymmetry": 0.0}}}, "ground_state": {"method": "r²SCAN", "program": "dft", "energy_above_hull_meV_per_atom": 67, "magnetic_order": "none"}, "notes_on_the_results": {"notes": ["Among the atoms of In, Vzz lies along 3 different directions.", "By Löwdin's projections, In's p orbital along the axis of Vzz holds 0.17 electrons, and the two across it 0.19 each on average. These counts move charge from anions to cations, so they compare only between sites with like neighbours, and to about 0.03 electron. In our tests an imbalance of under 0.2 electron followed the gradient poorly."]}, "run_times": {"this_property": ["r²SCAN single point with electric field gradients (12 atoms, 256 k-points): 19 s on 4 vCPUs (Intel Xeon).", "r²SCAN single point (12 atoms, 256 k-points): 16 s on 4 vCPUs (Intel Xeon).", "Together these used 2.3 vCPU-minutes."]}}